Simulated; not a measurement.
{"material": "amorphous C₇₀Si₂₀H₁₀ at 2.656 g/cm³", "family": "covalent amorphous films", "design": {"base": "C", "second": "H", "second_percent": 10, "third": "Si", "third_percent": 20, "fourth": null, "fourth_percent": 0, "packing": 95}, "nominal_atomic_percent": {"C": 70.0, "H": 10.0, "Si": 20.0}, "method": "One cell of this glass, which learned potentials quenched from the melt and DFT then relaxed. One cell's values scatter about the glass's. Springs hindered gas molecules from forming while it was hot, and where there is Si they also hinder any O from bonding to C or H. The density is an input. So fast a quench leaves far more dangling bonds than a real film has, and the composition may really crystallise or unmix. VASP then calculated the cells in r²SCAN+rVV10 at one k-point, without spin. A cell counts as relaxed if no force is over 0.15 eV/Å. A learned potential proposes how the ions follow a strain or a field, and directions in which it slides are pinned. That can leave one cell's modulus a fifth too high. The moduli are Voigt's averages, an upper bound. Neighbours are counted within 0.4 Å of the sum of their covalent radii but not across four-membered rings, and their means are over the atoms other than hydrogen. The mean bond length averages each kind of bond's median, and leaves out bonds to hydrogen. The formation energy is from the elements' crystals and molecules, whose runs had their own cutoff and k-meshes, with no correction. The electrons' responses are plain r²SCAN's. The spectrum is of independent electrons on a finer mesh, with the empty bands raised by HSE06's shift. The index is at 633 nm, from ε∞ in a finite field, with that spectrum's dispersion. A defect's absorption can pull a cell's index below √ε∞.", "check_against_measurements": {"summary": "Against measurements on deposited films, at their measured densities, this method's mean error, and its root-mean-square error in a change, were: Young's modulus 15% high and 31% (9 cases, and 4 with no value); index 31% high and 76% (10 cases, and 7 with no value); dielectric constant κ 4% low and 23% (13 cases, and 1 with no value). Over amorphous materials of all sorts, they were 1% high and 2% for 50 bond lengths, and 1% high and 13% for 53 coordination numbers. The index did no better than predicting no change. No formation energy or thermal conductivity was compared.", "properties": {"Young's modulus": {"bar": "missed, with an error in a change of 31%, against a bar of 22% and 143% for predicting no change", "least_change_taken_as_resolved": "37%"}, "dielectric constant κ": {"bar": "missed, with an error in a change of 23%, against a bar of 15% and 40% for predicting no change", "least_change_taken_as_resolved": "27%"}, "mean bond length": {"bar": "missed, with an error in a change of 2.7% among films, against a bar of 2% and 22% for predicting no change", "least_change_taken_as_resolved": "4%"}, "mean coordination number": {"bar": "missed, with an error in a change of 13% (15% among films), against a bar of 10% and 69% for predicting no change", "least_change_taken_as_resolved": "17%"}}, "failed": {"refractive index": "an error in a change of 76%, against a bar of 3.5% and 18% for predicting no change"}}, "atoms_in_the_cell": {"C": 78, "H": 12, "Si": 22}, "density_g_per_cm3": 2.656, "youngs_modulus_gpa": 270.312, "mean_coordination": 3.66, "mean_bond_length_angstrom": 1.715, "formation_energy_ev_per_atom": 0.461, "pressure_gpa": 5.199, "bulk_modulus_gpa": 177.871, "shear_modulus_gpa": 108.41, "failures": [], "structure_from_the_learned_potential": {"cubic_cell_side_angstrom": 9.931, "positions_angstrom": {"C": [[4.521, 6.376, 0.741], [7.296, 3.967, 0.203], [9.062, 5.018, 3.156], [9.755, 3.096, 7.104], [9.589, 7.533, 5.0], [8.349, 8.571, 1.816], [8.184, 8.516, 0.299], [7.415, 6.094, 7.642], [3.357, 8.392, 9.212], [7.095, 7.096, 8.536], [5.708, 0.357, 6.33], [6.388, 1.877, 0.214], [8.664, 5.221, 7.794], [9.726, 5.069, 4.477], [0.332, 2.777, 8.539], [0.017, 5.564, 6.832], [2.252, 6.189, 3.647], [9.496, 8.807, 9.543], [5.891, 7.678, 3.94], [3.412, 9.861, 7.176], [7.539, 1.53, 7.433], [9.744, 0.305, 9.516], [4.198, 9.52, 1.311], [6.69, 5.152, 0.502], [7.197, 7.074, 4.018], [5.374, 5.397, 9.915], [4.844, 4.532, 8.95], [9.727, 6.121, 5.472], [1.519, 3.184, 4.399], [6.424, 9.403, 5.54], [9.776, 1.734, 6.484], [5.612, 8.936, 4.501], [8.698, 0.904, 6.749], [8.125, 7.795, 4.806], [3.607, 6.742, 3.06], [2.277, 7.7, 6.919], [4.387, 6.461, 5.363], [5.818, 8.914, 9.443], [6.191, 1.324, 7.224], [1.366, 8.744, 6.633], [8.78, 9.464, 6.303], [8.753, 1.174, 9.822], [4.075, 5.66, 2.044], [4.46, 9.407, 9.758], [1.074, 1.094, 5.836], [6.701, 3.033, 9.213], [4.373, 0.624, 2.153], [7.75, 7.196, 9.8], [0.634, 4.143, 6.45], [1.547, 9.892, 3.705], [5.063, 2.238, 7.7], [3.236, 7.196, 0.266], [7.727, 6.177, 0.821], [4.651, 6.891, 4.099], [0.538, 0.066, 4.817], [7.346, 0.847, 0.192], [3.544, 8.301, 7.633], [8.99, 2.568, 9.342], [4.271, 0.379, 5.979], [0.531, 4.023, 5.009], [8.714, 3.684, 0.428], [7.732, 8.875, 5.646], [5.912, 7.864, 8.47], [8.34, 3.772, 7.292], [7.838, 2.72, 8.281], [7.02, 9.429, 0.021], [8.5, 2.124, 3.153], [6.457, 5.833, 6.658], [4.383, 9.754, 4.555], [2.089, 1.935, 5.055], [4.918, 7.587, 7.49], [0.145, 8.791, 5.77], [5.275, 6.624, 6.521], [5.465, 3.382, 8.512], [1.655, 8.832, 2.87], [2.461, 1.139, 3.755], [1.831, 0.139, 6.991], [3.831, 0.537, 3.531]], "H": [[2.406, 3.855, 4.336], [9.477, 8.43, 8.512], [8.906, 2.235, 4.166], [3.904, 4.852, 8.528], [9.133, 9.271, 2.091], [9.535, 0.421, 4.39], [6.589, 0.417, 3.321], [2.396, 8.921, 9.339], [0.352, 8.262, 0.145], [5.227, 7.153, 1.086], [7.411, 8.881, 2.273], [8.828, 1.155, 2.776]], "Si": [[2.339, 4.933, 2.183], [1.82, 3.79, 9.111], [1.721, 2.693, 2.529], [9.386, 3.43, 2.18], [7.264, 5.144, 3.763], [9.296, 5.361, 9.67], [1.231, 1.096, 8.68], [5.253, 4.31, 2.656], [5.3, 3.216, 4.719], [2.483, 4.19, 6.9], [2.621, 6.127, 5.496], [3.763, 2.277, 6.089], [3.112, 8.189, 1.935], [1.524, 6.222, 7.767], [1.651, 5.995, 0.141], [6.993, 4.249, 5.874], [6.672, 1.883, 3.335], [5.122, 2.235, 1.494], [4.008, 0.998, 8.68], [2.787, 2.136, 0.379], [8.677, 6.764, 2.35], [0.762, 7.325, 3.333]]}}, "structure_relaxed_by_dft": {"cubic_cell_side_angstrom": 9.931, "positions_angstrom": {"C": [[4.452, 6.384, 0.725], [7.206, 3.956, 0.192], [9.048, 5.031, 3.127], [9.716, 3.116, 7.09], [9.597, 7.545, 4.995], [8.343, 8.46, 1.809], [8.258, 8.463, 0.272], [7.394, 6.09, 7.559], [3.36, 8.401, 9.254], [7.125, 7.076, 8.478], [5.685, 0.385, 6.328], [6.155, 1.702, 9.872], [8.638, 5.228, 7.719], [9.702, 5.066, 4.451], [0.269, 2.821, 8.524], [9.912, 5.549, 6.812], [2.233, 6.176, 3.615], [9.58, 8.876, 9.618], [5.835, 7.657, 4.026], [3.466, 9.891, 7.259], [7.514, 1.56, 7.398], [9.725, 0.378, 9.554], [4.248, 9.478, 1.377], [6.618, 5.162, 0.481], [7.125, 7.059, 4.155], [5.293, 5.418, 9.868], [4.764, 4.606, 8.877], [9.746, 6.121, 5.453], [1.494, 3.181, 4.374], [6.389, 9.38, 5.598], [9.769, 1.758, 6.468], [5.54, 8.896, 4.587], [8.681, 0.939, 6.727], [8.099, 7.783, 4.842], [3.601, 6.716, 3.065], [2.273, 7.77, 6.988], [4.328, 6.42, 5.386], [5.832, 8.794, 9.499], [6.159, 1.389, 7.166], [1.371, 8.798, 6.72], [8.76, 9.485, 6.313], [8.684, 1.213, 9.799], [4.08, 5.634, 2.028], [4.514, 9.278, 9.846], [1.101, 1.118, 5.882], [6.594, 3.028, 9.168], [4.391, 0.613, 2.19], [7.959, 7.105, 9.666], [0.591, 4.16, 6.433], [1.563, 9.902, 3.737], [5.043, 2.393, 7.526], [3.155, 7.185, 0.282], [7.56, 6.19, 0.887], [4.607, 6.861, 4.126], [0.574, 0.074, 4.866], [7.284, 0.78, 0.059], [3.558, 8.339, 7.684], [8.904, 2.607, 9.298], [4.238, 0.404, 6.01], [0.497, 4.018, 4.996], [8.623, 3.717, 0.381], [7.709, 8.878, 5.675], [5.924, 7.801, 8.472], [8.296, 3.783, 7.237], [7.773, 2.76, 8.243], [7.064, 9.347, 0.006], [8.636, 2.113, 3.109], [6.39, 5.781, 6.644], [4.331, 9.724, 4.597], [2.088, 1.959, 5.057], [4.905, 7.572, 7.502], [0.148, 8.815, 5.814], [5.21, 6.588, 6.541], [5.406, 3.455, 8.411], [1.647, 8.842, 2.895], [2.467, 1.149, 3.756], [1.866, 0.219, 7.085], [3.832, 0.532, 3.558]], "H": [[2.356, 3.889, 4.364], [9.713, 8.452, 8.606], [9.07, 2.24, 4.111], [3.839, 4.968, 8.452], [9.025, 9.243, 2.152], [9.579, 0.433, 4.417], [6.862, 0.281, 3.549], [2.443, 9.001, 9.378], [0.437, 8.411, 0.297], [5.183, 7.151, 1.059], [7.355, 8.633, 2.237], [9.027, 1.172, 2.703]], "Si": [[2.339, 4.895, 2.175], [1.795, 3.789, 9.119], [1.748, 2.669, 2.504], [9.391, 3.469, 2.103], [7.259, 5.21, 3.696], [9.137, 5.584, 9.598], [1.218, 1.156, 8.726], [5.297, 4.296, 2.617], [5.388, 3.093, 4.619], [2.453, 4.175, 6.888], [2.563, 6.092, 5.46], [3.788, 2.296, 6.015], [3.104, 8.182, 1.975], [1.526, 6.207, 7.71], [1.558, 5.963, 0.19], [6.977, 4.239, 5.8], [6.846, 1.73, 3.34], [5.402, 2.136, 1.625], [4.403, 1.066, 8.89], [2.749, 2.027, 0.321], [8.867, 6.649, 2.131], [0.766, 7.338, 3.33]]}}, "run_times": ["melt and quenches on learned NEPs in LAMMPS, and an anneal on PET-MAD-S 1.6, 6 runs (104 to 112 atoms): 7,320 to 7,981 s each on 4 vCPUs (AMD EPYC).", "r²SCAN+rVV10 relaxation in VASP, 4 runs (104 to 112 atoms): 410 to 1,098 s each on 16 vCPUs (AMD EPYC).", "r²SCAN response to a field in VASP, 2 runs (104 to 112 atoms): 1,088 to 2,202 s each on 16 vCPUs (AMD EPYC).", "r²SCAN+rVV10 force constants in VASP, with no result: 397 s on 16 vCPUs (AMD EPYC).", "r²SCAN+rVV10 elastic constants in VASP, 4 runs (104 to 112 atoms): 612 to 746 s each on 16 vCPUs (AMD EPYC, Intel Xeon).", "HSE06 levels in VASP, 3 runs (104 to 112 atoms): 78 to 92 s each on 16 vCPUs (AMD EPYC).", "r²SCAN optical spectrum in VASP, 3 runs (104 to 112 atoms): 267 to 451 s each on 16 vCPUs (AMD EPYC, Intel Xeon).", "r²SCAN+rVV10 force constants in VASP (112 atoms): 709 s on 16 vCPUs (AMD EPYC).", "r²SCAN response to a field in VASP, with no result: 67 s on 16 vCPUs (AMD EPYC)."]}